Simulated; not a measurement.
{"formula": "NiPd3Ge2", "space_group": "Ibam", "property": "electric field gradients and quadrupole couplings", "method": {"name": "r²SCAN", "program": "our DFT code", "known_error": "In our tests on 74 crystals, 83 quadrupole couplings of various elements lay typically 10% from the measured ones, and within 25% four times in five, though small ones can be far off."}, "notes": ["The gradients are for atoms at rest. Vzz is the tensor's principal value of largest size. A coupling is the size of eQVzz/h, for the isotope's tabulated quadrupole moment Q (Stone, IAEA, INDC(NDS)-0833, 2021). A site's number counts its element's sites in the structure's order.", "The gradient at Ni is less sure than the known error says. In our repeats of gradients over 0.3 × 10²¹ V/m² that passed our other checks, our DFT code's and VASP's sizes differed by over a quarter at 17 of 48 sites of Ni and 12 of 44 of Ir, against 4% of all others."], "caution": "Some of these results are doubtful; see the notes after them.", "values": {"sites": {"Ni": {"Vzz_1e21_V_per_m2": 2.03, "asymmetry": 0.96, "isotope": "61Ni", "quadrupole_coupling_size_MHz": 7.94, "highest_NQR_line_MHz": 4.54}, "Pd1": {"Vzz_1e21_V_per_m2": 4.41, "asymmetry": 0.62, "isotope": "105Pd", "quadrupole_coupling_size_MHz": 70.3, "highest_NQR_line_MHz": 19.8}, "Pd2": {"Vzz_1e21_V_per_m2": -4.3, "asymmetry": 0.04, "isotope": "105Pd", "quadrupole_coupling_size_MHz": 68.7, "highest_NQR_line_MHz": 20.6}, "Ge": {"Vzz_1e21_V_per_m2": -5.58, "asymmetry": 0.1, "Vzz_axis": "towards a neighbouring Pd", "isotope": "73Ge", "quadrupole_coupling_size_MHz": 26.5, "highest_NQR_line_MHz": 4.41}}}, "structure": {"cell": {"a": 5.246, "b": 12.617, "c": 5.263}, "sites": [["Ni", "4a", 0, 0, 0.25], ["Pd", "4b", 0.5, 0, 0.25], ["Pd", "8j", 0.2475, 0.1823, 0], ["Ge", "8j", 0.2291, 0.8745, 0]], "relaxed_in": "r²SCAN", "starting_structure": "a calculated one from the Alexandria database"}, "ground_state": {"method": "r²SCAN", "program": "our DFT code", "energy_above_hull_meV_per_atom": 38, "magnetic_order": "none"}, "notes_on_the_results": {"notes": ["Among the atoms of Ge, Vzz lies along 2 different directions.", "By Löwdin's projections, Ge's p orbital along the axis of Vzz holds 1.02 electrons, and the two across it 0.94 each on average. These counts move charge from anions to cations, so they compare only between sites with like neighbours, and to about 0.03 electron. In our tests an imbalance of under 0.2 electron followed the gradient poorly.", "The gradient at Pd1 and Pd2 is what is left of large parts that cancel. In our repeats of gradients over 0.3 × 10²¹ V/m² that passed our other checks, our DFT code's and VASP's sizes differed by over a quarter at 3 of 36 sites of Pd and 12 of 55 of Pt.", "At Ni, Pd1 and Pd2, a coarser mesh of k-points may change the gradient by up to a quarter, or by 0.04 × 10²¹ V/m² where it is small.", "Where the asymmetry is near 1, Vzz's sign and axis say little."]}, "run_times": {"this_property": ["Our DFT code, r²SCAN single point with electric field gradients (12 atoms, 1,125 k-points): 30 s on 16 vCPUs (Intel Xeon).", "Our DFT code, r²SCAN single point with electric field gradients (12 atoms, 480 k-points): 40 s on 4 vCPUs (Intel Xeon).", "Our DFT code, r²SCAN single point (12 atoms, 480 k-points): 75 s on 4 vCPUs (Intel Xeon).", "Together these used 16 vCPU-minutes."]}}